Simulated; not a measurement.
{"formula": "C7H13N3O3", "space_group": "P-1", "property": "relaxed structure and formation energy", "method": {"name": "r²SCAN+rVV10", "program": "dft", "known_error": "On molecular and organic crystals with hydrogen in our tests, none with a Hubbard U, it put 14 formation energies 0.1 eV per atom below their measured enthalpies, and made volumes 5% too small, on average. Its competing phases and elements may have used any of our builds. Put on one zero, their energies agreed within 0.13 meV per atom in nine of ten, but about one magnetic run in fifty ended in another state."}, "notes": ["The hull is built from a list of measured and predicted phases of these elements, in the same method. Most of those were relaxed by a learned potential and then loosely by DFT, which in a few left the potential's cell as it was.", "The formation energy leaves out zero-point energy, which matters with so much hydrogen, and in our tests those of compounds rich in N–H bonds lay 0.06 to 0.19 eV per atom below their measured enthalpies.", "The cohesive energy is relative to free atoms, and not to free molecules.", "An organic compound can lie far above the hull and still keep, since its bonds change only over high barriers.", "The groups are judged by their atoms' distances, and leave out bonds to metals.", "A label such as C1 counts that element's sites, in the structure's order.", "The formation energy is relative to graphite, H₂ molecules, O₂ molecules and N₂ molecules.", "Our list of phases has no other structure of this formula, so none was compared.", "In a crystal of molecules, the gap in r²SCAN+rVV10 was typically 35 to 45% narrower than by G₀W₀ in our tests."], "values": {"formation_energy_eV_per_atom": -0.401, "energy_above_hull_meV_per_atom": 117, "cohesive_energy_eV_per_atom": 4.53, "band_gap_eV": 5.18, "gap_is_direct": false, "least_direct_gap_eV": 5.22, "density_g_per_cm3": 1.51, "volume_Å3_per_atom": 7.92, "magnetic_order": "none", "covalent_groups_of_non_metals_per_formula_unit": {"C6H12N3": 1, "CHO3": 1}, "dimensions_of_bonding": 0, "is_polar": false, "nearest_neighbours_Å": {"H–O": 1.02, "H–N": 1.04, "C–H": 1.09, "C–O": 1.26, "C–N": 1.32}, "neighbours": {"C1, C3, C4 and C5": "2 H at 1.09 to 1.10 Å (107 to 109° apart), 1 N at 1.45 to 1.47 Å and 1 C at 1.52 to 1.53 Å (N–C–C 101 to 111°)", "C2": "3 N (1 at 1.32, 1 at 1.34 and 1 at 1.35 Å)", "C6": "2 H at 1.09 Å (107° apart) and 2 C at 1.52 Å (C–C–C 111°)", "C7": "3 O (2 at 1.26 and 1 at 1.34 Å)", "H1, H2, H3, H4, H6, H7, H8, H9, H10 and H13": "1 C at 1.09 to 1.10 Å", "H5 and H12": "1 N at 1.04 Å, facing 1 O at 1.68 to 1.74 Å (N–H···O 172 to 175°)", "H11": "1 O at 1.02 Å, facing 1 O at 1.55 Å (O–H···O 172°)", "O1": "1 H at 1.02 Å and 1 C at 1.34 Å", "O2 and O3": "1 C at 1.26 Å", "N1": "3 C (1 at 1.35, 1 at 1.45 and 1 at 1.46 Å)", "N2 and N3": "1 H at 1.04 Å and 2 C at 1.32 to 1.47 Å (C–N–C 108 to 120°)"}, "lowest_mixture_of_other_formulas": [{"formula": "NH3·H2O", "space_group": "Pbca", "share_of_atoms": 0.538, "formation_energy_eV_per_atom": -0.675}, {"formula": "C", "share_of_atoms": 0.25}, {"formula": "NH4CH2O2N", "space_group": "Ibam", "share_of_atoms": 0.211, "formation_energy_eV_per_atom": -0.731, "structure_is_from": "the Materials Project"}], "energy_above_that_mixture_meV_per_atom": 117}, "structure": {"cell": {"a": 7.231, "b": 8.174, "c": 7.954, "alpha": 107.73, "beta": 109.19, "gamma": 96.04}, "sites": [["C", "2i", 0.0341, 0.3895, 0.2384], ["C", "2i", 0.1074, 0.6879, 0.3089], ["C", "2i", 0.1227, 0.1273, 0.766], ["C", "2i", 0.251, 0.4477, 0.8393], ["C", "2i", 0.2583, 0.4668, 0.3578], ["C", "2i", 0.2774, 0.2617, 0.7567], ["C", "2i", 0.4298, 0.0692, 0.2214], ["H", "2i", 0.0031, 0.3179, 0.0875], ["H", "2i", 0.0369, 0.6976, 0.7093], ["H", "2i", 0.1262, -0.0063, 0.686], ["H", "2i", 0.1553, 0.1367, 0.9138], ["H", "2i", 0.2016, 0.9421, 0.3389], ["H", "2i", 0.2606, 0.2327, 0.6083], ["H", "2i", 0.2857, 0.4884, 0.9935], ["H", "2i", 0.2936, 0.4774, 0.5061], ["H", "2i", 0.3535, 0.3906, 0.3017], ["H", "2i", 0.3483, 0.5447, 0.818], ["H", "2i", 0.3731, 0.8952, 0.9703], ["H", "2i", 0.414, 0.7386, 0.4458], ["H", "2i", 0.4283, 0.2511, 0.8344], ["O", "2i", 0.3224, 0.9172, 0.0783], ["O", "2i", 0.3829, 0.1062, 0.366], ["O", "2i", 0.4335, 0.8346, 0.7948], ["N", "2i", 0.0435, 0.4503, 0.7397], ["N", "2i", 0.0797, 0.8465, 0.3163], ["N", "2i", 0.2861, 0.6433, 0.3472]], "relaxed_in": "r²SCAN+rVV10", "before_relaxation": {"source": "a measured one from the Crystallography Open Database", "space_group": "P-1", "cell": {"a": 7.24, "b": 8.252, "c": 8.35, "alpha": 110.38, "beta": 106.7, "gamma": 96.03}, "sites": [["C", "2i", 0.0305, 0.3938, 0.2486], ["C", "2i", 0.1063, 0.6896, 0.3083], ["C", "2i", 0.1151, 0.1265, 0.765], ["C", "2i", 0.2467, 0.4462, 0.8375], ["C", "2i", 0.249, 0.4732, 0.3636], ["C", "2i", 0.2722, 0.2572, 0.7585], ["C", "2i", 0.4324, 0.069, 0.2208], ["H", "2i", 0.0128, 0.318, 0.1226], ["H", "2i", 0.0342, 0.675, 0.6996], ["H", "2i", 0.1215, 0.0052, 0.696], ["H", "2i", 0.1395, 0.1415, 0.8916], ["H", "2i", 0.1837, 0.9351, 0.3606], ["H", "2i", 0.2645, 0.2262, 0.6319], ["H", "2i", 0.2701, 0.4842, 0.9681], ["H", "2i", 0.2752, 0.4851, 0.4895], ["H", "2i", 0.3331, 0.4007, 0.3122], ["H", "2i", 0.3411, 0.5277, 0.8211], ["H", "2i", 0.3694, 0.9073, 0.9948], ["H", "2i", 0.3948, 0.7112, 0.3741], ["H", "2i", 0.4034, 0.2499, 0.8278], ["O", "2i", 0.3234, 0.9233, 0.0779], ["O", "2i", 0.3902, 0.1041, 0.3625], ["O", "2i", 0.4289, 0.8358, 0.7931], ["N", "2i", 0.0442, 0.4467, 0.7408], ["N", "2i", 0.0813, 0.8462, 0.3117], ["N", "2i", 0.2809, 0.6466, 0.3537]]}}, "measured": ["Measured at 213 K: a = 7.240 Å, b = 8.252 Å, c = 8.350 Å, α = 110.38°, β = 106.70° and γ = 96.03° (Cotton et al., Inorganic Chemistry, 2006; COD 4332496). The relaxed volume is 5.6% smaller. In the measured cell, the relaxed fractional coordinates put every atom but H within 0.11 Å of its measured place, and every H within 0.53 Å. A measured place of H is often rough, above all where it was found with X-rays, which hardly see H and put it too near the atom that it is bonded to."], "notes_on_the_results": {"notes": ["DFT reaches this structure both by itself and after a learned potential has taken the relaxation's first steps. No distortion of lower symmetry was looked for, except any that an order of spins or orbitals brings, so the crystal may be unstable against one.", "Its volume ends 6% smaller than in the measured structure from which it began. The calculation leaves out thermal and zero-point expansion.", "The strongest bonds, judged by their lengths, form separate C₆H₁₂N₃ and HCO₃ groups, and the shortest contact between those is H–O at 1.55 Å. That joins two of one kind of part, and not parts of different kinds. Between atoms other than H it is O–O at 2.56 Å.", "No moments survive from a start with parallel spins.", "The band gap is indirect, from the zone-boundary point k = (0, 0.5, 0) to Γ. The least direct gap lies at a point near k = (0.47, 0.39, −0.21). Here k is in the reciprocal axes of the conventional cell."]}, "run_times": {"relaxation_and_ground_state": ["The learned potential PET-MAD, first guess at the structure, which DFT may not use (52 atoms): 41 s on 4 vCPUs (Intel Xeon).", "r²SCAN+rVV10 single point, 2 runs (52 atoms, 36 k-points, spin-polarised): 7 to 19 s each on 16 vCPUs.", "r²SCAN+rVV10 relaxation, 5 runs (52 atoms): from 7 s (18 k-points, 3 steps) to 24 s (36 k-points, 15 steps) on 16 vCPUs, summing to 81 s.", "r²SCAN+rVV10 single point with band energies, 3 runs (52 atoms, 36 k-points): from 5 s (bands at 15 k-points) to 33 s (bands at 124 k-points) on 16 vCPUs, summing to 54 s.", "Together these used 46 vCPU-minutes."]}}